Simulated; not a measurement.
{"formula": "Ni2TiSn", "space_group": "Fm-3m", "property": "surface energy and work function", "of": {"face": "(1 1 0)", "termination": "Ni2TiSn, with Ni2TiSn at 2.14 Å beneath it as cut"}, "method": {"name": "r²SCAN on a slab", "program": "dft", "known_error": "In our r²SCAN tests, work functions were 0.2 eV too low on average and up to 0.7 (37 faces of 16 crystals), and five elements' mean surface energies within 21% of measurement; compounds' are untested."}, "notes": ["The slab has no spin, so any moment that Ni would take up at the face is left out.", "The surface stress is rough: in our test on one face of a metal, it went from 0.8 to 1.9 N/m with the mesh and the thickness.", "The cut breaks 15.4 Ni–Ni (3.03 Å), 15.4 Ni–Sn (2.63 Å), 15.4 Ni–Ti (2.63 Å) and 15.4 Ti–Sn (3.03 Å) bonds per nm², for the two new faces together.", "The slab is bare and stoichiometric. A learned potential (PET-OMat) chose its cut and starting positions, from which r²SCAN relaxed it. A reconstruction may have been missed, and no other thickness was tried.", "The values leave out spin–orbit coupling."], "values": {"surface_energy_J_per_m2": 1.59, "work_function_eV": 4.43, "tensile_surface_stress_averaged_over_directions_N_per_m": 3.3, "outer_atoms_move_out_from_slab_middle_A": {"Ni": -0.17, "Ti": -0.04, "Sn": 0.23}}, "structure": {"cell": {"a": 6.067}, "sites": [["Ni", "8c", 0.25, 0.25, 0.25], ["Ti", "4a", 0, 0, 0], ["Sn", "4b", 0.5, 0.5, 0.5]], "relaxed_in": "r²SCAN", "starting_structure": "a measured one from the Crystallography Open Database", "slab": {"atoms": 28, "thickness_A": 15.0, "surface_cell": {"a": 4.29, "b": 6.07, "gamma": 90.0}}}, "ground_state": {"method": "r²SCAN", "program": "dft", "energy_above_hull_meV_per_atom": 56, "magnetic_order": "none"}, "run_times": {"this_property": ["The learned potential PET-OMat, first guess at the structure, which DFT may not use (4 atoms): 7 s on 4 vCPUs (Intel Xeon).", "The learned potential PET-OMat, screening and relaxations of candidate slabs, 3 runs (at most 112 atoms): from 23 s (1 face) to 68 s (8 faces) on 16 vCPUs, summing to 2.2 min.", "r²SCAN relaxation in a fixed cell, 5 runs (cell with vacuum): from 22 s (16 atoms, 81 k-points, 5 steps) to 78 s (40 atoms, 45 k-points, 7 steps) on 16 vCPUs (AMD EPYC), summing to 3.5 min.", "r²SCAN single point, 6 runs: from 22 s (20 atoms, 169 k-points, cell with vacuum) to 64 s (40 atoms, 91 k-points, cell with vacuum) on 16 vCPUs (AMD EPYC), summing to 4.4 min.", "r²SCAN single point, 4 runs: from 27 s (4 atoms, 3,211 k-points) to 57 s (4 atoms, 3,627 k-points) on 4 vCPUs (AMD EPYC), summing to 2.7 min.", "Together these used 2.9 vCPU-hours.", "These runs were for 5 cuts of its faces together."]}}